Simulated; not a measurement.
{"formula": "AgPt2S4", "space_group": "P2/m", "property": "relaxed structure and formation energy", "method": {"name": "r²SCAN", "program": "dft", "known_error": "On compounds other than oxides and halides in our tests, it missed measured formation enthalpies by 0.06 eV per atom and volumes by 1.6% on average. Its competing phases and elements may have used one too. Put on one zero, their energies agreed within 0.13 meV per atom in nine of ten, but about one magnetic run in fifty ended in another state."}, "notes": ["A learned potential took the relaxation's first steps, and DFT finished it. No distortion of lower symmetry was looked for, except any that an order of spins or orbitals brings, so the crystal may be unstable against one.", "The values with spin–orbit coupling rest on a further run, with no atom moved. All the others leave it out.", "The hull is built from a list of measured and predicted phases of these elements, in the same method. Most of those were relaxed by a learned potential and then loosely by DFT, which in a few left the potential's cell as it was.", "In our tests the cohesive energies of 22 transition metals missed by 0.4 eV per atom on average, and a compound carries its elements' errors in proportion.", "A label such as Pt1 counts that element's sites, in the structure's order.", "The formation energy is relative to fcc Ag, fcc Pt and orthorhombic S₈.", "Our list of phases has no other structure of this formula, so none was compared.", "r²SCAN puts Cu's and Ag's filled d levels too high, so such a compound's gap is typically 0.6 to 1.1 eV too narrow, and can close."], "caution": "Some of these results are doubtful; see the notes after them.", "structure": {"cell": {"a": 6.291, "b": 7.149, "c": 6.822, "beta": 117.3}, "sites": [["Ag", "2m", 0.2184, 0, 0.4045], ["Pt", "1b", 0, 0.5, 0], ["Pt", "1h", 0.5, 0.5, 0.5], ["Pt", "2j", 0.5, 0.2549, 0], ["S", "2m", 0.2537, 0, 0.7862], ["S", "2n", 0.229, 0.5, 0.7966], ["S", "4o", 0.3003, 0.2805, 0.2249]], "relaxed_in": "r²SCAN", "before_relaxation": {"source": "a guess, made by putting other elements into another crystal's structure, and relaxing or resizing it with learned potentials", "space_group": "P2/m", "cell": {"a": 6.295, "b": 7.189, "c": 6.736, "beta": 116.17}, "sites": [["Ag", "2m", 0.2211, 0, 0.4074], ["Pt", "1b", 0, 0.5, 0], ["Pt", "1h", 0.5, 0.5, 0.5], ["Pt", "2j", 0.5, 0.2544, 0], ["S", "2m", 0.2569, 0, 0.7921], ["S", "2n", 0.2338, 0.5, 0.7971], ["S", "4o", 0.2951, 0.2822, 0.2258]]}}, "values": {"formation_energy_eV_per_atom": -0.399, "energy_above_hull_meV_per_atom": 0, "cohesive_energy_eV_per_atom": 4.12, "band_gap_eV": 0.44, "gap_is_direct": false, "least_direct_gap_eV": 0.93, "density_g_per_cm3": 7.63, "volume_Å3_per_atom": 19.48, "magnetic_order": "none", "formation_energy_with_spin_orbit_eV_per_atom": -0.397, "band_gap_with_spin_orbit_eV": 0.48, "least_direct_gap_with_spin_orbit_eV": 0.93, "dimensions_of_bonding": 3, "is_polar": false, "nearest_neighbours_Å": {"Pt–S": 2.32, "Ag–S": 2.51}, "neighbours": {"Ag": "4 S (1 at 2.51, 2 at 2.52 and 1 at 2.64 Å) and 1 Ag at 3.16 Å [AgS₄, with angles of 93, 101, 105 and 124°]", "Pt1 and Pt3": "6 S at 2.39 to 2.42 Å [PtS₆ octahedron, angles 81 to 98°]", "Pt2": "6 S (4 at 2.32 and 2 at 3.19 Å) [PtS₄ square, angles 85 to 95°]", "S1": "2 Pt at 2.40 Å and 2 Ag at 2.51 and 2.64 Å", "S2": "4 Pt (2 at 2.39, 1 at 2.42 and 1 at 3.19 Å)", "S3": "3 Pt (1 at 2.32 and 2 at 2.39 Å) and 1 Ag at 2.52 Å"}, "shortest_distances_of_other_pairs_Å": {"Pt–Pt": 3.42, "Ag–Pt": 3.91}, "lowest_mixture_of_other_formulas": [{"formula": "PtS2", "space_group": "P-3m1", "share_of_atoms": 0.643, "formation_energy_eV_per_atom": -0.45, "structure_is_from": "the Materials Project"}, {"formula": "Ag2S", "space_group": "Cmcm", "share_of_atoms": 0.214, "formation_energy_eV_per_atom": -0.125, "structure_is_from": "the Materials Project"}, {"formula": "PtS", "space_group": "P4_2/mmc", "share_of_atoms": 0.143, "formation_energy_eV_per_atom": -0.546, "structure_is_from": "the Materials Project"}], "energy_above_that_mixture_meV_per_atom": -5}, "notes_on_the_results": {"notes": ["With a gap as narrow as this crystal's, r²SCAN can put the wrong valley lowest, as it does in Ge.", "Through its 4 S, Ag shares an edge with 1 Ag, and corners with 10 Pt. Through their 6 S, Pt1 and Pt2 each share edges with 6 Pt, and corners with 4 Ag and 2 Pt (Pt–S–Pt 176°). Through its 6 S, Pt3 shares edges with 6 Pt, and corners with 6 Ag.", "The relaxed crystal is itself among the listed phases, one built by analogy with a form of CuPt₂S₄.", "No moments survive from a start with parallel spins.", "The band gap is indirect, from the zone-boundary point k = (0, 0.5, 0) to a point near k = (0.29, 0.5, 0.25). The least direct gap lies at a point near k = (0.27, 0.5, 0.21). Here k is in the reciprocal axes of the conventional cell."]}, "run_times": {"relaxation_and_ground_state": ["The learned potential PET-MAD, first guess at the structure, which DFT may not use (14 atoms): 13 s on 4 vCPUs (Intel Xeon).", "r²SCAN single point, 3 runs (14 atoms): from 12 s (48 k-points) to 20 s (32 k-points, spin-polarised) on 4 vCPUs (AMD EPYC), summing to 51 s.", "r²SCAN single point (14 atoms, 160 k-points): 10 s on 16 vCPUs (AMD EPYC).", "r²SCAN relaxation (14 atoms, 72 k-points, 5 steps): 11 s on 16 vCPUs (AMD EPYC).", "r²SCAN single point with band energies, 3 runs (14 atoms, 96 k-points): from 9 s (bands at 27 k-points) to 19 s (bands at 182 k-points) on 16 vCPUs (AMD EPYC), summing to 39 s.", "r²SCAN+SOC single point with band energies (14 atoms, 48 k-points, bands at 15 k-points): 17 s on 16 vCPUs (AMD EPYC).", "Together these used 25 vCPU-minutes."]}}